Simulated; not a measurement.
{"formula": "CeFeI6", "space_group": "P-31m", "property": "Bader charges", "method": {"name": "r²SCAN+U+rVV10 (U = 2.5 eV on Fe), with Bader's analysis of the density", "program": "our DFT code", "known_error": "In our tests on over 100 crystals, our DFT code's and VASP's mean charges of an element differed by 0.01 e in the median, and by about 0.3 e at most, in perchlorates, where our DFT code's match a calculation with all the electrons."}, "notes": ["A Bader charge is not an oxidation state: in a salt it's usually smaller, and in an alloy it also counts how the atoms share the space.", "Our own script averages the atoms' charges, and gives any maximum of the density on a bond between two like atoms of a non-metal or metalloid to those atoms.", "The values leave out spin–orbit coupling.", "The remaining notes are on the crystal's structure and ground state.", "r²SCAN leaves the 4f electron of trivalent Ce at the Fermi level, which can make an insulator a metal. A partly filled 4f shell has several states in r²SCAN, and a calculation can end in one that is up to 0.1 eV per atom above the lowest.", "In our tests on five chlorides and bromides, the gap in r²SCAN with a U was up to 1.5 eV too narrow.", "r²SCAN+U+rVV10 can choose the wrong magnetic order, or give one to a crystal that really has none."], "caution": "The crystal's structure or ground state is in some doubt; see the notes after the results.", "values": {"mean_charges_e": {"Ce": 1.82, "Fe": 1.03, "I": -0.48}, "mean_basin_volumes_Å3": {"Ce": 20.0, "Fe": 13.2, "I": 47.2}}, "structure": {"cell": {"a": 7.257, "c": 6.972}, "sites": [["Ce", "1a", 0, 0, 0], ["Fe", "1b", 0, 0, 0.5], ["I", "6k", 0.3253, 0, 0.2674]], "relaxed_in": "r²SCAN+U+rVV10 (U = 2.5 eV on Fe)", "starting_structure": "a calculated one from the Alexandria database"}, "ground_state": {"method": "r²SCAN+U+rVV10", "program": "our DFT code", "energy_above_hull_meV_per_atom": 45, "magnetic_order": "antiferromagnetic"}, "notes_on_the_results": {"notes": ["The remaining notes are on the crystal's structure and ground state.", "The crystal's relaxation began in space group C2/m with 8 atoms in the primitive cell, and ended within 0.03 Å of the higher symmetry of space group P-31m.", "Its Ce comes out tetravalent, with no moment, which is doubtful in a compound without N, O, F or Cl: in our tests Ce was trivalent in all 30 such compounds that had a gap and a measured structure, though most of their formulas ask for that. So the real crystal, if it exists, may have moments on Ce, and then a narrower gap or none, whatever the method's usual error."]}, "run_times": {"this_property": ["Our DFT code, r²SCAN+U+rVV10 single point with Bader charges (16 atoms, 80 k-points, spin-polarised): 1.9 min on 16 vCPUs (Intel Xeon)."]}}